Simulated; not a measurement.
{"formula": "SrSeO4", "space_group": "P2_1/c", "property": "relaxed structure and ground state", "method": {"name": "rVV10", "program": "VASP 6.6.1", "in_general": "The crystal is relaxed with density functional theory in VASP, a plane-wave PAW code, using rVV10, a nonlocal van der Waals functional, with spin. DFT starts from a learned potential's guess (PET-MAD or PET-OMat) where that lies near the starting structure, and from the starting structure too where the guess goes far. A few collinear magnetic orders are tried wherever a moment survives, and the relaxation keeps the starting symmetry unless such an order lowers it. All this is at 0 K, for perfectly ordered crystals, without zero-point energy, spin–orbit coupling or a Hubbard U. VASP gives the energies, forces and stresses, and our own optimiser moves the atoms and the cell, with the stress corrected for the finite cutoff."}, "structure": {"cell": {"a": 6.937, "b": 7.406, "c": 8.736, "beta": 127.2}, "sites": [["Sr", "4e", 0.1767, 0.1564, 0.2781], ["Se", "4e", 0.3105, 0.6647, 0.1949], ["O", "4e", 0.1139, 0.6598, 0.6135], ["O", "4e", 0.1903, 0.5029, 0.2494], ["O", "4e", 0.3311, 0.6103, 0.0177], ["O", "4e", 0.4028, 0.2147, 0.1201]], "relaxed_in": "rVV10", "starting_structure": "a measured one from the Crystallography Open Database", "before_relaxation": {"space_group": "P2_1/c", "cell": {"a": 6.874, "b": 7.34, "c": 8.656, "beta": 127.08}, "sites": [["Sr", "4e", 0.1779, 0.1577, 0.2792], ["Se", "4e", 0.3078, 0.6651, 0.1936], ["O", "4e", 0.1158, 0.6625, 0.6154], ["O", "4e", 0.1932, 0.5052, 0.2484], ["O", "4e", 0.3257, 0.6094, 0.0192], ["O", "4e", 0.412, 0.2167, 0.1248]]}}, "values": {"volume_Å3_per_atom": 14.9, "density_g_per_cm3": 4.28, "formation_energy_eV_per_atom": -1.788, "band_gap_eV": 3.23, "least_direct_gap_eV": 3.25, "magnetic_order": "none"}, "measured": ["Measured at an unlisted temperature: a = 6.874 Å, b = 7.340 Å, c = 8.656 Å and β = 127.08° (Effenberger and Pertlik, Zeitschrift für Kristallographie, 1986; COD 9014342). The relaxed volume is 2.6% larger. In the measured cell, the relaxed fractional coordinates put every atom within 0.06 Å of its measured place."], "notes_on_the_results": {"notes": ["Relaxed SrSeO₄: space group P2_1/c, 24 atoms in the primitive cell, 14.90 Å³ per atom, 4.28 g/cm³", "Neighbours: Sr has 9 O at 2.58 to 3.02 Å [1 more O at 3.33 Å]. Se has 4 O (2 at 1.68, 1 at 1.69 and 1 at 1.70 Å) [SeO₄ tetrahedron, angles 103 to 115°]. O1 has 1 Se at 1.70 Å and 3 Sr (1 at 2.64, 1 at 2.73 and 1 at 3.02 Å). O2 has 1 Se at 1.68 Å and 2 Sr at 2.59 and 2.66 Å. O3 has 1 Se at 1.69 Å and 2 Sr at 2.59 and 2.76 Å. O4 has 1 Se at 1.68 Å and 2 Sr at 2.58 and 2.68 Å.", "Formation energy: −1.788 eV per atom, from fcc Sr (space group Fm-3m), trigonal Se (space group P3_121) and O₂ molecules.", "Magnetism: no moments survive from a start with parallel spins.", "Band gap (rVV10): 3.23 eV, indirect, from the zone-boundary point k = (0.5, 0, 0) to Γ. The least direct gap is 3.25 eV, at Γ. Here k is in the reciprocal axes of the conventional cell."]}, "run_times": {"this_calculation": ["The learned potential PET-MAD, first guess at the structure, which DFT may not use (24 atoms): 9 s on 4 vCPUs (Intel Xeon).", "VASP, rVV10 single point, 2 runs (24 atoms): 93 s (16 k-points, spin-polarised, light settings) and 2.7 min (60 k-points) on 32 vCPUs (AMD EPYC).", "The learned potential PET-OMat, finite-difference Hessian to precondition DFT's relaxation (24 atoms): 18 s on 4 vCPUs (AMD EPYC).", "VASP, rVV10 relaxation (24 atoms, 16 k-points, 4 steps): 3.6 min on 32 vCPUs (AMD EPYC).", "VASP, rVV10 single point with band energies (24 atoms, 30 k-points, bands at 109 k-points): 7.1 min on 32 vCPUs (AMD EPYC).", "Together these used 8.0 vCPU-hours."]}}